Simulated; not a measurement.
{"formula": "TiFe2Co", "space_group": "F-43m", "property": "relaxed structure and formation energy", "method": {"name": "r²SCAN", "program": "dft", "known_error": "On magnetic metals in our tests, it missed measured formation enthalpies by 0.08 eV per atom and volumes by 2% on average. Its competing phases and elements may have used any of our builds. Put on one zero, their energies agreed within 0.13 meV per atom in nine of ten, but about one magnetic run in fifty ended in another state."}, "notes": ["A learned potential took the relaxation's first steps, and DFT finished it. No distortion of lower symmetry was looked for, except any that an order of spins or orbitals brings, so the crystal may be unstable against one.", "The hull is built from a list of measured and predicted phases of these elements, in the same method. Most of those were relaxed by a learned potential and then loosely by DFT, which in a few left the potential's cell as it was.", "In our tests the cohesive energies of 22 transition metals missed by 0.4 eV per atom on average, and a compound carries its elements' errors in proportion.", "The states at the Fermi level are averaged over about 0.1 eV.", "A label such as Fe1 counts that element's sites, in the structure's order.", "The formation energy is relative to ω-Ti (lower in r²SCAN than its usual form), ferromagnetic bcc Fe and ferromagnetic fcc Co (lower in r²SCAN than its usual form).", "Our list of phases has no other structure of this formula, so none was compared.", "r²SCAN puts the magnetic metals Cr, Fe and Co too low in energy beside many of their compounds, so one that has been made can seem unstable, most of all where that element is among its competing phases. In our tests, the formation energies of CoSb, Co₂P, Zr₂Co, HfCo₂, FeGe, FeSi and Cr₃Si lay about 0.1 to 0.2 eV per atom above measured ones, but those of Pt's alloys with Cr or Fe (CrPt₃, FePt, FePt₃ and Fe₃Pt) lay about as far below.", "r²SCAN can give a metal moments that are too large, or that the real one lacks, and can choose the wrong order."], "values": {"formation_energy_eV_per_atom": -0.211, "energy_above_hull_meV_per_atom": 40, "cohesive_energy_eV_per_atom": 4.9, "band_gap_eV": 0.0, "states_at_fermi_level_per_eV_per_atom": 0.47, "unenhanced_sommerfeld_coefficient_mJ_per_K2_per_mol_of_atoms": 1.1, "density_g_per_cm3": 7.39, "volume_Å3_per_atom": 12.27, "magnetic_order": "ferrimagnetic", "kind_of_order_is_decided_in_this_method": true, "net_moment_μB_per_formula_unit": 5.07, "dimensions_of_bonding": 3, "is_polar": false, "nearest_neighbours_Å": {"Fe–Fe": 2.52, "Ti–Co": 2.52, "Ti–Fe": 2.52}, "neighbours": {"Ti": "10 Fe (4 at 2.52 and 6 at 2.91 Å) and 4 Co at 2.52 Å", "Fe1": "4 Fe at 2.52 Å, 4 Co at 2.52 Å and 6 Ti at 2.91 Å", "Fe2": "4 Fe at 2.52 Å, 4 Ti at 2.52 Å and 6 Co at 2.91 Å", "Co": "4 Ti at 2.52 Å and 10 Fe (4 at 2.52 and 6 at 2.91 Å)"}, "lowest_mixture_of_other_formulas": [{"formula": "TiFe2", "space_group": "Fd-3m", "share_of_atoms": 0.457, "formation_energy_eV_per_atom": -0.218, "structure_is_by_analogy": true}, {"formula": "Fe9Co7", "space_group": "Pm-3m", "share_of_atoms": 0.348, "formation_energy_eV_per_atom": -0.205, "structure_is_from": "the Materials Project"}, {"formula": "TiCo", "space_group": "Pm-3m", "share_of_atoms": 0.196, "formation_energy_eV_per_atom": -0.408, "structure_is_from": "the Materials Project"}], "energy_above_that_mixture_meV_per_atom": 40}, "structure": {"cell": {"a": 5.812}, "sites": [["Ti", "4a", 0, 0, 0], ["Fe", "4b", 0.5, 0.5, 0.5], ["Fe", "4c", 0.25, 0.25, 0.25], ["Co", "4d", 0.75, 0.75, 0.75]], "relaxed_in": "r²SCAN", "before_relaxation": {"source": "a calculated one from the Open Quantum Materials Database", "space_group": "F-43m", "cell": {"a": 5.773}, "sites": [["Ti", "4a", 0, 0, 0], ["Fe", "4b", 0.5, 0.5, 0.5], ["Fe", "4c", 0.25, 0.25, 0.25], ["Co", "4d", 0.75, 0.75, 0.75]]}}, "notes_on_the_results": {"notes": ["The TiFe₂ in the mixture lies 7 meV per atom below a measured form, which is in space group P6_3/mmc (COD 1539904).", "The relaxed crystal is itself among the listed phases, one from OQMD."]}, "run_times": {"relaxation_and_ground_state": ["The learned potential PET-OMat, first guess at the structure, which DFT may not use (4 atoms): 11 s on 4 vCPUs (AMD EPYC).", "r²SCAN single point, 4 runs (4 atoms, spin-polarised): from 9 s (6×6×6 k-mesh) to 17 s (1,024 k-points, light settings) on 4 vCPUs (AMD EPYC), summing to 55 s.", "r²SCAN relaxation (4 atoms, 9×9×9 k-mesh, spin-polarised, 5 steps): 13 s on 4 vCPUs (AMD EPYC).", "r²SCAN relaxation, 4 runs (spin-polarised): from 13 s (4 atoms, 16×16×16 k-mesh, 5 steps) to 23 s (8 atoms, 392 k-points, 11 steps) on 16 vCPUs (AMD EPYC), summing to 63 s.", "r²SCAN single point, 17 runs: from 6 s (4 atoms, 1,024 k-points, light settings) to 35 s (8 atoms, 512 k-points, spin-polarised, light settings) on 4 vCPUs (AMD EPYC), summing to 4.9 min.", "r²SCAN single point (16 atoms, 256 k-points, spin-polarised, light settings): 29 s on 16 vCPUs (AMD EPYC).", "r²SCAN single point with band energies (4 atoms, 16×16×16 k-mesh, bands at 145 k-points, spin-polarised): 19 s on 4 vCPUs (AMD EPYC).", "Together these used 51 vCPU-minutes."]}}